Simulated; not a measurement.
{"formula": "Mn3SnC", "space_group": "Pm-3m", "property": "magnetic moments under pressure", "method": {"name": "r²SCAN, from cells of slightly less and more volume with the shape and atoms relaxed, at 0 K", "program": "dft", "known_error": "In our tests of r²SCAN on three strongly magnetic metals, the net moment's fall with pressure was within 12% of the measured one in two of them, but three times too small in YFe₂, and in 29 crystals whose d ln m/d ln V was 1 or more, another meta-GGA found no magnetic order in half, and typically differed by a factor of two in the rest."}, "notes": ["r²SCAN can give V, Cr or Mn moments that are too large, or that the real metal lacks, and may then make it far too soft. In one test, on ten metals in which a third or more of the atoms were of those elements and had at least 1 μB, three bulk moduli were 24 to 43% below the measured ones, and the rest within 18%.", "The values leave out spin–orbit coupling.", "The remaining notes are on the crystal's structure and ground state.", "r²SCAN can give a metal moments that are too large, or that the real one lacks, and can choose the wrong order.", "r²SCAN's large moments on Mn made several metals' volumes over 5% too large in our tests."], "caution": "The crystal's structure or ground state is in some doubt; see the notes after the results.", "structure": {"cell": {"a": 4.091}, "sites": [["Mn", "3c", 0, 0.5, 0.5], ["Sn", "1a", 0, 0, 0], ["C", "1b", 0.5, 0.5, 0.5]], "relaxed_in": "r²SCAN", "starting_structure": "a calculated one from the Materials Project"}, "values": {"log_moment_slope_with_log_volume": 1.01, "hydrostatic_bulk_modulus_GPa": 94.2}, "ground_state": {"method": "r²SCAN", "program": "dft", "energy_above_hull_meV_per_atom": 0, "magnetic_order": "antiferromagnetic"}, "notes_on_the_results": {"notes": ["With 2% less and more volume (steps of 0.02 in ln V), and the shape and atoms relaxed, in the same magnetic order, the pressure changes by +2.00 and −1.76 GPa, which is a bulk modulus of 94.2 GPa.", "The integral of the spin density's size, which is 2.18 μB per atom, changes by −2.02% when squeezed and by +2.03% when stretched, so d ln m/d ln V is 1.01.", "The remaining notes are on the crystal's structure and ground state.", "In its magnetic order, a distortion strains the crystal by up to 2.9%, which is averaged out in the structure that is given."]}, "run_times": {"this_property": ["r²SCAN relaxation in a fixed cell, 7 runs (10 atoms, 9×9×9 k-mesh, spin-polarised, 1 step): 9 to 14 s each on 16 vCPUs (AMD EPYC), summing to 76 s."]}}